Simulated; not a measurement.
{"formula": "Sr3GeO", "space_group": "Imma", "property": "large polarons", "method": {"name": "r²SCAN+rVV10, by Fröhlich's model and Feynman's solution of it, from the band masses, the Born charges and the vibrations at Γ, with the response to a field in r²SCAN", "program": "dft", "known_error": "In our tests on six simple semiconductors and halides, the electrons' coupling lay within 20% of the value that follows from measurements in five (listed by Devreese, arXiv:cond-mat/0004497) and was half of it in CuCl (whose measured phonon we took from memory), and holes, edges of d or f bands and compounds of Pb, Bi or Po weren't tested."}, "notes": ["Masses are in electron masses, at the polar phonons' energy from each band edge, and α is the Fröhlich coupling. The model leaves out short-range forces, which can trap a carrier whatever its α.", "The remaining notes are on the crystal's structure and ground state.", "A measured crystal that otherwise matches it is reported with a distortion to a lower symmetry, which the calculated one lacks."], "caution": "Some of these results are doubtful; see the notes after them.", "values": {"electron_frohlich_coupling": 0.457, "electron_polaron_binding_meV": 11, "electron_polaron_mass_m_e": 0.19, "hole_frohlich_coupling": 0.435, "hole_polaron_binding_meV": 11, "hole_polaron_mass_m_e": 0.16, "mean_longitudinal_polar_phonon_meV": 24}, "structure": {"cell": {"a": 7.086, "b": 10.046, "c": 7.129}, "sites": [["Sr", "4e", 0, 0.25, 0.061], ["Sr", "8g", 0.25, 0.5316, 0.25], ["Ge", "4e", 0, 0.25, 0.5044], ["O", "4a", 0, 0, 0]], "relaxed_in": "r²SCAN+rVV10", "starting_structure": "a guess, made by putting other elements into another crystal's structure, and relaxing or resizing it with learned potentials"}, "ground_state": {"method": "r²SCAN+rVV10", "program": "dft", "energy_above_hull_meV_per_atom": 0, "magnetic_order": "none"}, "notes_on_the_results": {"notes": ["ε∞ is 12.30 and ε₀ is 28.2, and 1/ε∞ − 1/ε₀, as a mean over directions, is 0.0458. The longitudinal polar modes that screen most lie between 15 and 39 meV.", "Electrons, at Γ: the conductivity mass is 0.17, and α uses ⟨√m⟩² = 0.17, over 2 bands. Summed over the polar modes, α is 0.46, and with a mean phonon of 24 meV the length √(ħ/2mω) is 30.2 Å. The polaron is bound by 11.2 meV, and its mass is 0.19. With the band's anisotropy, the coupling adds to the polaron's mass, to first order, as α = 0.51 would in a round band. By direction and band, the masses run from about 0.084 to 0.67 or more, so one mass stands for them only roughly.", "Holes, at Γ: the conductivity mass is 0.15, and α uses ⟨√m⟩² = 0.15. Summed over the polar modes, α is 0.44, and with a mean phonon of 24 meV the length √(ħ/2mω) is 31.9 Å. The polaron is bound by 10.7 meV, and its mass is 0.16. With the band's anisotropy, the coupling adds to the polaron's mass, to first order, as α = 0.52 would in a round band. By direction and band, the masses run from about 0.068 to 0.46 or more, so one mass stands for them only roughly.", "Each band within 0.12 eV of an edge is calculated out to 0.4 Å⁻¹ from it, and interpolated smoothly between the calculated directions. The conductivity mass is from the carriers' mean squared speed in those bands, by Boltzmann's weights. Their kT is set to two fifths of the phonons' energy, so that a parabolic band's current would be carried at that energy.", "For the coupling and the range of masses, a band is taken as a parabola in each direction, which understates α and the polaron's mass where it flattens further out. Where it doesn't reach the phonons' energy, the parabola is fitted where it comes nearest to that, and is rough. In the coupling, a split-off band counts by its Boltzmann factor at 300 K, or is left out if it's over 0.04 eV away and flat in some direction. A polaron's mass is the conductivity mass times the factor that Feynman's whole solution gives for the ellipsoid that best fits its band.", "The lowest vibration at Γ, at 12 cm⁻¹, is too near zero to tell whether the crystal would distort.", "With so narrow a calculated gap, ε∞ and a light band's mass can be far off, and the polarons' values with them.", "The remaining notes are on the crystal's structure and ground state.", "In r²SCAN+rVV10, a gap as narrow as this crystal's is often half the real one, or less."]}, "run_times": {"this_property": ["r²SCAN+rVV10 finite-difference Γ-point phonons with their ground state (10 atoms, 144 k-points): 1.7 min on 16 vCPUs (AMD EPYC).", "r²SCAN DFPT permittivity and Born charges with their ground state (10 atoms, 144 k-points, 8×8×8 k-mesh for the density and further k-points of its own for the field's response): 2.0 min on 16 vCPUs (AMD EPYC).", "r²SCAN+rVV10 single point with band energies (10 atoms, 108 k-points, bands at 56 k-points): 11 s on 16 vCPUs (AMD EPYC).", "Together these used 63 vCPU-minutes."]}}